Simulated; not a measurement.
{"formula": "CaLaAg2", "space_group": "P4/mmm", "property": "plasma frequency and Fermi velocity", "method": {"name": "r²SCAN", "program": "The DFT code and BoltzTraP2 26.3.1", "known_error": "In our tests on 28 metals, its plasma frequencies missed the measured ones by 13% in the median and were mostly too high, most of all in the magnets Fe and FeSn, at 1.7 and 2.6 times the measured."}, "notes": ["BoltzTraP2 interpolated the bands from 469 irreducible k-points. The sums over the Fermi surface are at 300 K, without spin–orbit coupling. The plasma frequency is Drude's, unscreened. All electrons are taken to have one mean free path λ, which isn't calculated. Correlations that make electrons heavier are left out."], "structure": {"cell": {"a": 5.387, "c": 3.627}, "sites": [["Ca", "1a", 0, 0, 0], ["La", "1c", 0.5, 0.5, 0], ["Ag", "2e", 0, 0.5, 0.5]], "relaxed_in": "r²SCAN", "starting_structure": "a calculated one from the Alexandria database"}, "values": {"plasma_frequency_eV": 4.8, "rms_fermi_velocity_1e5_m_per_s": 5.29, "resistivity_times_mean_free_path_1e-16_ohm_m2": 12.0, "lowest_plasma_frequency_eV": 4.63, "highest_plasma_frequency_eV": 5.12, "resistivity_times_mean_free_path_along_best_axis_1e-16_ohm_m2": 11.0, "resistivity_times_mean_free_path_along_worst_axis_1e-16_ohm_m2": 12.6}, "ground_state": {"method": "r²SCAN", "program": "dft", "energy_above_hull_meV_per_atom": 28, "magnetic_order": "none"}, "notes_on_the_results": {"notes": ["The plasma frequency is 4.63 eV in the ab plane and 5.12 along c, with a root mean square of 4.80. On their own k-mesh, these sums have 0.83 states per eV and atom at the Fermi level.", "The resistivity times λ is 12.6 × 10⁻¹⁶ Ω m² in the ab plane and 11.0 along c, with a harmonic mean of 12.0.", "The remaining notes are on the crystal's structure and ground state.", "The crystal lies 28 meV per atom above another structure of this formula, one from the Materials Project in space group Fm-3m."]}, "run_times": {"this_property": ["r²SCAN single point with band energies, 5 runs (4 atoms, 400 k-points): from 10 s (bands at 80 k-points) to 15 s (bands at 320 k-points) on 4 vCPUs (Intel Xeon), summing to 62 s.", "BoltzTraP2, band interpolation and Boltzmann transport, 3 runs (4 atoms, 3 bands): from 7 s (80 irreducible k-points) to 7 s (469 irreducible k-points) on 4 vCPUs (AMD EPYC), summing to 21 s.", "Together these used 5.5 vCPU-minutes."]}}